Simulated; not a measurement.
{"formula": "CsGdZnTe3", "space_group": "Cmcm", "property": "a lanthanide's 4f levels, the gap with them, and whether a valence holds", "method": {"name": "r²SCAN+U on the 4f shell, starting from the crystal as relaxed in r²SCAN+rVV10", "program": "our DFT code", "settings": {"U": 5, "valence": 3}, "run_in": "r²SCAN+U, with Gd³⁺ and U = 5 eV", "in_general": "The crystal is recalculated, unmoved, with U on the 4f electrons, their spins usually parallel, without spin–orbit coupling or multiplets. Gaps are mostly too narrow: at U = 5 eV, EuO gets 0.3 eV in its measured cell, against 0.9 measured (Steeneken, arXiv:1203.6771), and less if relaxed without U. Trivalent ions' 4f levels lie 1.5 to 2.5 eV too low against anions' states, which widens Ce³⁺'s gaps. Our DFT code or VASP gives the states and their weights on the 4f shell, and our own scripts steer the shell to its valence and read the levels from those weights.", "caveats": ["Against an anion's states this method often puts a trivalent ion's 4f levels 1.5 to 2.5 eV too low, as measured gaps show.", "The U of 5 eV was chosen here among published values, partly by the measured gaps of the lanthanides' sesquioxides, which may have included this crystal."]}, "values": {"band_gap_with_the_4f_electrons_by_r²SCAN+U_in_eV": 1.47, "position_of_the_highest_filled_4f_level_by_r²SCAN+U_in_eV": -8.1, "position_of_the_lowest_empty_4f_level_by_r²SCAN+U_in_eV": 3.8, "whether_the_4f_shell_keeps_its_valence_in_r²SCAN+U": true}, "structure": {"cell": {"a": 4.413, "b": 16.711, "c": 11.714}, "sites": [["Cs", "4c", 0, 0.2563, 0.25], ["Gd", "4a", 0, 0, 0], ["Zn", "4c", 0, 0.5403, 0.25], ["Te", "4c", 0, 0.9419, 0.25], ["Te", "8f", 0, 0.376, 0.5592]], "relaxed_in": "r²SCAN+rVV10", "starting_structure": "a measured one from the Crystallography Open Database"}, "notes_on_the_results": {"notes": ["4f levels: our DFT code calculated the crystal again in r²SCAN+U, with U − J = 5 eV on Gd's 4f electrons, which are in the valence, without spin–orbit coupling and without moving an atom. It started Gd as Gd³⁺, 4f⁷, with all 4f spins parallel.", "The shell keeps that count. Its empty orbitals take 0.03 electrons more, by mixing with the neighbours' states.", "The highest filled 4f level is centred 8.1 eV below the top of the filled states that are less than half 4f, and the lowest empty one 3.8 eV above that top. Against an anion's states this method often puts a trivalent ion's 4f levels 1.5 to 2.5 eV too low, as measured gaps show.", "Band gap with the 4f electrons: 1.47 eV, from states that are 0% 4f to states that are 0% 4f.", "The spin moment on Gd is 7.07 μB, and the net spin moment 7.00 μB per formula unit."]}, "run_times": {"this_calculation": ["Our DFT code, r²SCAN+U ground state and band edges (12 atoms, 20 k-points, spin-polarised): 1.8 min on 16 vCPUs (Intel Xeon)."]}}